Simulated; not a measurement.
{"formula": "ScMn6AlGe5", "space_group": "P-6m2", "property": "orbital make-up of the electronic states", "method": {"name": "r²SCAN, with Löwdin's projections of the states", "program": "our DFT code", "known_error": "In our tests on 61 crystals, our DFT code and VASP agreed within 0.05 eV on a centre and 1 point on a share nine times in ten, but another choice of orbitals often changes a share by 10 to 60% of itself, and typically moves a centre by 0.1 eV, or by 0.3 for an early metal's d and 0.7 for a metal's p."}, "notes": ["Our DFT code projects the states on free atoms' orbitals, made orthogonal by Löwdin's method, and our own script averages over energy, so counts and shares are approximate.", "A shell's centre is the mean energy of the middle 80% of its filled states, over all its element's atoms, and its marks are the means around their 10% and 90% points. Its count includes its share of the bonds, so a formally empty shell has one too.", "Energies are from the Fermi level, and states are counted down to −12 eV, or −17 for Sc 3d, Al 3p, Ge 4s and Ge 4p. A shell may have gaps between its marks, so its centre is a mean and needn't be a level. Weight in a distant band can pull a mark far out, and the centre too.", "Densities of states are of both spins, and are converged to about 5%, except beside narrow peaks and in dips. Those at the Fermi level are averaged over about 0.1 eV, so beside a steep edge they take in its tail.", "The rest of the states lies in shells that aren't named, such as most elements' outer s, or in no orbital, as between the atoms. Most metals' empty p shells aren't projected on, so their neighbours' counts and shares take in part of that weight.", "The d shell of Sc is wide enough to take in part of the neighbours' states, so its weight in the filled states and at the Fermi level can be too high.", "The remaining notes are on the crystal's structure and ground state.", "r²SCAN can give a metal moments that are too large, or that the real one lacks, and can choose the wrong order.", "r²SCAN's large moments on Mn made several metals' volumes over 5% too large in our tests."], "caution": "The crystal's structure or ground state is in some doubt; see the notes after the results.", "structure": {"cell": {"a": 5.157, "c": 8.246}, "sites": [["Sc", "1a", 0, 0, 0], ["Mn", "6n", 0.5009, 0.4991, 0.2474], ["Al", "1d", "1/3", "2/3", 0.5], ["Ge", "1c", "1/3", "2/3", 0], ["Ge", "1e", "2/3", "1/3", 0], ["Ge", "1f", "2/3", "1/3", 0.5], ["Ge", "2g", 0, 0, 0.341]], "relaxed_in": "r²SCAN", "starting_structure": "a calculated one, made by putting other elements into a structure from the Materials Project or the Crystallography Open Database and relaxing it with the learned potential PET-OMat"}, "values": {"filled_shells": {"Sc 3d": {"electrons_per_atom": 1.9, "centre_eV": -2.12, "lower_mark_eV": -7.0, "upper_mark_eV": -0.2}, "Mn 3d": {"electrons_per_atom": 5.8, "centre_eV": -2.33, "lower_mark_eV": -4.4, "upper_mark_eV": -0.6}, "Al 3p": {"electrons_per_atom": 2.2, "centre_eV": -3.79, "lower_mark_eV": -10.0, "upper_mark_eV": -1.1}, "Ge 4s": {"electrons_per_atom": 1.5, "centre_eV": -8.9, "lower_mark_eV": -11.2, "upper_mark_eV": -3.8}, "Ge 4p": {"electrons_per_atom": 3.1, "centre_eV": -3.49, "lower_mark_eV": -7.0, "upper_mark_eV": -0.9}}, "states_at_the_fermi_level_per_eV_per_atom": 0.44, "mean_states_per_eV_per_atom_in_ranges_from_the_fermi_level": {"−1.5 to 0 eV": 0.77, "−0.3 to 0 eV": 0.64, "0 to 0.3 eV": 0.4, "0 to 1.5 eV": 0.53}, "shares_at_the_fermi_level_percent": {"Mn 3d": 62, "Ge 4p": 17, "Sc 3d": 10, "Al 3p": 2, "Ge 4s": 2, "the rest": 6}, "states_at_the_fermi_level_per_eV_per_atom_of_its_element": {"Sc 3d": 0.6, "Mn 3d": 0.6, "Al 3p": 0.13, "Ge 4s": 0.019, "Ge 4p": 0.2}}, "ground_state": {"method": "r²SCAN", "program": "our DFT code", "energy_above_hull_meV_per_atom": 26, "magnetic_order": "antiferromagnetic"}, "notes_on_the_results": {"notes": ["Within 1.5 eV of the Fermi level the density of states, per eV and atom and averaged over about 0.1 eV, is highest (1.04) at the lower end of that range. Within 1.5 eV of the Fermi level it is lowest (0.29) at +0.35 eV.", "The remaining notes are on the crystal's structure and ground state.", "In its magnetic order, a distortion shifts atoms by up to 0.09 Å, which is averaged out in the structure that is given."]}, "run_times": {"this_property": ["Our DFT code, r²SCAN single point with density of states (26 atoms, 7×7×7 k-mesh, 14×14×14 k-mesh for the density of states, spin-polarised): 10 min on 16 vCPUs (AMD EPYC)."]}}